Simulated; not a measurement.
{"formula": "Si3N4", "space_group": "Fd-3m", "property": "point defect", "of": {"defect": "N vacancy"}, "method": {"name": "HSE06 supercell at one k-point, with the atoms held where r²SCAN left them after a search in PBEsol, and corrected for its size", "program": "VASP 6.6.1, with our DFT code for the band gap and the permittivities, and pydefect 0.10.1 for the correction", "known_error": "Seven anion vacancies' levels were 0.5 eV from measured ones on average."}, "notes": ["Charges from +3 to −1 were calculated, in a supercell of 84 atoms whose images lie 9.5 Å apart. There, at one mean-value k-point, away from Γ, VASP relaxed twelve defect structures with PBEsol, and then, with r²SCAN, the best at each charge that the defect held. A relaxation stops, often at its first step in the second functional, once it is predicted to gain under 4 meV more in the first or 8 meV in the second, and that gain is counted. One that runs out of steps may have up to 50 meV left. The size correction (after Kumagai and Oba) uses a static permittivity of 12.0.", "The remaining notes are on the crystal's structure and ground state.", "The gap in r²SCAN is typically 20 to 30% too narrow, by our tests."], "caution": "Some of these results are doubtful; see the notes after them.", "values": {"host_band_gap_eV": 4.75, "stable_charges": [3, 2, 1, 0, -1], "transition_levels": [{"charges": "+3/+2", "above_valence_band_eV": 1.05, "below_conduction_band_eV": 3.7}, {"charges": "+2/+1", "above_valence_band_eV": 1.25, "below_conduction_band_eV": 3.5}, {"charges": "+1/0", "above_valence_band_eV": 3.93, "below_conduction_band_eV": 0.82}, {"charges": "0/-1", "above_valence_band_eV": 4.49, "below_conduction_band_eV": 0.26}]}, "structure": {"origin_choice": 2, "cell": {"a": 7.73}, "sites": [["Si", "8a", 0.125, 0.125, 0.125], ["Si", "16d", 0.5, 0.5, 0.5], ["N", "32e", 0.2574, 0.2574, 0.2574]], "relaxed_in": "r²SCAN", "starting_structure": "a calculated one from the Open Quantum Materials Database"}, "ground_state": {"method": "r²SCAN", "program": "our DFT code", "energy_above_hull_meV_per_atom": 161, "magnetic_order": "none"}, "notes_on_the_results": {"notes": ["VASP then ran HSE06 on five of the defect's structures and on the perfect cell, with the atoms held. Those are the states that were stable in r²SCAN or might become so, and the hybrid hasn't tested any other charge. The valence-band top is the perfect cell's highest level, moved by r²SCAN's step from its k-point to the true top, and the gap of 4.8 eV is HSE06's by our DFT code.", "As the Fermi level rises through the gap, the defect's charge goes from +3 to +2, then +1, then 0, then −1. (+3/+2) lies 1.05 eV above the valence-band top and 3.70 eV below the conduction-band bottom. (+2/+1) lies 1.25 eV above the valence-band top and 3.50 eV below the conduction-band bottom. (+1/0) lies 3.93 eV above the valence-band top and 0.82 eV below the conduction-band bottom. (0/−1) lies 4.49 eV above the valence-band top and 0.26 eV below the conduction-band bottom.", "Counting from the valence-band top, the study from r²SCAN's energies, in the same gap, has (+3/+2) at 1.08 eV; (+2/+1) at 1.38 eV; (+1/0) at 3.93 eV; (0/−1) at 4.66 eV.", "At a charge of +3, its 4 nearest Si (at first 1.77 to 1.88 Å away) move by 0.2 to 0.5 Å outwards. At a charge of +2, with one unpaired electron and 37% of the atoms' spin on one Si, its 4 nearest Si (at first 1.77 to 1.88 Å away) move about 0.15 Å outwards. At a charge of +1, its 4 nearest Si (at first 1.77 to 1.88 Å away) move about 0.05 Å outwards. At a charge of 0, with one unpaired electron and 42% of the atoms' spin on one Si, its 4 nearest Si (at first 1.77 to 1.88 Å away) move by under 0.05 Å on average. At a charge of −1, its 4 nearest Si (at first 1.77 to 1.88 Å away) move about 0.05 Å inwards.", "The charge +2 is stable by only 0.10 eV, which is within this method's error, so it may not be stable at all. HSE06 often makes so wide a gap too narrow, by a few tenths of an eV or, in the widest, by over 2 eV, so levels may lie further from one edge or both than is given, and one just inside the true gap may be missed.", "The remaining notes are on the crystal's structure and ground state.", "The crystal lies 161 meV per atom above another structure of this formula, a measured one (COD 2102550) in space group P6_3/m."]}, "run_times": {"this_property": ["Our DFT code, r²SCAN single point (14 atoms, 5×5×5 k-mesh): 6 s on 4 vCPUs (AMD EPYC).", "Our DFT code, HSE06 single point with band energies (14 atoms, 4×4×4 k-mesh, bands at 1 k-point): 15 s on 16 vCPUs (AMD EPYC).", "Our DFT code, r²SCAN single point with band energies (14 atoms, 6×6×6 k-mesh, bands at 4 k-points): 5 s on 4 vCPUs (AMD EPYC).", "Our DFT code, r²SCAN DFPT Γ-point phonons, permittivity and Born charges with their ground state (14 atoms, 5×5×5 k-mesh, further k-points of its own for the field's response): 12 s on 16 vCPUs (AMD EPYC).", "pydefect, finite-size charge corrections, 18 runs: 2 to 3 s each on 4 vCPUs, summing to 37 s.", "Its runs, timed or not, include those on the perfect crystal, and the semilocal search for the defect's structures."]}}